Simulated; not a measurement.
{"formula": "MgMnPd2", "space_group": "I4/mmm", "property": "Bader charges", "method": {"name": "r²SCAN, with Bader's analysis of the density", "program": "our DFT code", "known_error": "In our tests on over 100 crystals, our DFT code's and VASP's mean charges of an element differed by 0.01 e in the median, and by about 0.3 e at most, in perchlorates, where our DFT code's match a calculation with all the electrons."}, "notes": ["A Bader charge is not an oxidation state: in a salt it's usually smaller, and in an alloy it also counts how the atoms share the space.", "Our own script averages the atoms' charges, and gives any maximum of the density on a bond between two like atoms of a non-metal or metalloid to those atoms.", "Electrons between the atoms, as in an electride, count as an atom's unless the density has a maximum there.", "The remaining notes are on the crystal's structure and ground state.", "r²SCAN can give a metal moments that are too large, or that the real one lacks, and can choose the wrong order."], "structure": {"cell": {"a": 4.225, "c": 6.838}, "sites": [["Mg", "2a", 0, 0, 0], ["Mn", "2b", 0, 0, 0.5], ["Pd", "4d", 0, 0.5, 0.25]], "relaxed_in": "r²SCAN", "starting_structure": "a calculated one from the Open Quantum Materials Database"}, "values": {"mean_charges_e": {"Mg": 1.59, "Mn": 0.72, "Pd": -1.16}, "mean_basin_volumes_Å3": {"Mg": 5.3, "Mn": 12.4, "Pd": 21.6}}, "ground_state": {"method": "r²SCAN", "program": "our DFT code", "energy_above_hull_meV_per_atom": 30, "magnetic_order": "antiferromagnetic"}, "run_times": {"this_property": ["Our DFT code, r²SCAN single point with Bader charges (8 atoms, 1,728 k-points, spin-polarised): 24 s on 16 vCPUs (AMD EPYC)."]}}